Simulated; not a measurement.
{"formula": "Ba2Zn4GaAl3", "space_group": "P-4m2", "property": "Bader charges", "method": {"name": "r²SCAN, with Bader's analysis of the density", "program": "our DFT code", "known_error": "In our tests on over 100 crystals, our DFT code's and VASP's mean charges of an element differed by 0.01 e in the median, and by about 0.3 e at most, in perchlorates, where our DFT code's match a calculation with all the electrons."}, "notes": ["Sites are numbered by element in the order of the structure's list, and are given only where an element's atoms differ by 0.05 e or more.", "A Bader charge is not an oxidation state: in a salt it's usually smaller, and in an alloy it also counts how the atoms share the space.", "Our own script averages the atoms' charges, and gives any maximum of the density on a bond between two like atoms of a non-metal or metalloid to those atoms.", "Electrons between the atoms, as in an electride, count as an atom's unless the density has a maximum there."], "structure": {"cell": {"a": 4.494, "c": 11.103}, "sites": [["Ba", "2g", 0, 0.5, 0.2498], ["Zn", "1a", 0, 0, 0], ["Zn", "1b", 0.5, 0.5, 0], ["Zn", "2g", 0, 0.5, 0.6299], ["Ga", "1c", 0.5, 0.5, 0.5], ["Al", "1d", 0, 0, 0.5], ["Al", "2g", 0, 0.5, 0.8761]], "relaxed_in": "r²SCAN", "starting_structure": "a calculated one from the Alexandria database"}, "values": {"mean_charges_e": {"Ba": 1.18, "Zn": -0.75, "Ga": -0.34, "Al": 0.33}, "charges_of_unlike_sites_e": {"Al1": 0.4, "Al2": 0.29}, "mean_basin_volumes_Å3": {"Ba": 26.4, "Zn": 22.9, "Ga": 22.5, "Al": 19.1}}, "ground_state": {"method": "r²SCAN", "program": "our DFT code", "energy_above_hull_meV_per_atom": 59, "magnetic_order": "none"}, "run_times": {"this_property": ["Our DFT code, r²SCAN single point with Bader charges (10 atoms, 384 k-points): 43 s on 4 vCPUs (AMD EPYC)."]}}